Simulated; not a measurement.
{"subject": "Diffusion of one Mo adatom on two layers of pseudomorphic Co on Cu(111)", "series": ["Adatoms on two layers of pseudomorphic Co on Cu(111), in which the adatom changes", "Mo adatoms on Cu(111), with a pseudomorphic cap beneath them, in which the cap changes"], "substrate": "The cell has Co₃₂Cu₄₈ and one adatom, in 10.08 × 10.08 Å at 60°, and is 23.7 Å high. It was cut from the fcc crystal (a = 3.564 Å in PBEsol), with close-packed rows along x, and its lowest 32 atoms are held. The added element's arrangement is a chosen model, begun on the sites that continue the metal's own stacking, and wasn't compared with others, such as mixed, clustered or misfitted ones. In PBEsol the slab's moments of over 0.3 μB are all parallel. The clean slab was relaxed in each semilocal method, also from one random shake, which found nothing lower by over 0.02 eV. No other reconstruction was tried, whatever the real face does.", "method": {"PBEsol": "Plane-wave PAW in the DFT code, with a cutoff of 420 eV (the middle of a smooth one), 3 × 3 k-points centred on Γ, Gaussian smearing of 0.15 eV extrapolated to zero, and a dipole correction. Spin is collinear, with a free moment. Each site and saddle is converged to 0.03 eV/Å on DFT's own forces, and each saddle's DFT curvature along its path is negative or nearly zero, unless a doubt says otherwise. Forces had an SCF tolerance of 1e-6 eV an atom, which is looser than the default. Each energy had the default, and the program's search for lower electronic states. In a magnetic slab that search keeps the order of the slab's moments.", "r²SCAN+rVV10": "Converged in the same way at its own lattice constant (-0.1%), with a cutoff of 510 eV. Its points began at PBEsol's, and it had no search of its own for other sites or paths.", "RPBE": "Converged in the same way at its own lattice constant (+3.1%), with a cutoff of 420 eV. Its points began at PBEsol's, and it had no search of its own for other sites or paths.", "search": "The learned potential PET-OMat-S v1.0.0, corrected to this case's 11 PBEsol points, proposed the structures. From 6 unlike places it found 2 sites and traced 2 paths between sites, and 1 exchange with one surface atom, of which DFT followed the lowest if it came within about 0.6 eV of the hops. Every energy here is DFT's, but which sites a saddle joins, and the stability of each point in other directions, rest on that corrected potential. An exchange that DFT didn't follow can still end far below the adatom's lowest site.", "left_out": "The energies have no zero-point or thermal part, and no spin–orbit coupling. The cell is neutral, and the surface has no defects but those named."}, "known_errors": ["No measurement on a strained, capped, alloyed or partly covered metal was compared. Against 87 measured barriers on flat faces, mostly of metals, r²SCAN+rVV10's median error is 26% (0.08 eV), more often too high than too low, which misses our mark of 20%. Between cases that share an adatom or a substrate and differ by over 0.1 eV, it has the right order in 169 of 186 pairs, with a mean error of 47% of the mean difference. The measurements have errors too, and those of different laboratories sometimes differ severalfold. On the 67 that all three have, the median errors are 25% in r²SCAN+rVV10, 26% in PBEsol and 19% in RPBE.", "Against 26 measured adsorption energies of metal atoms, nearly all on metals, r²SCAN+rVV10's median error is 26% (0.53 eV; always guessing the measured median gives 15%), and it binds too strongly in 21. That misses our mark of 10%.", "A harder search from other starts, begun on another potential, was made for 24 random cases of this sort. It changed none of 31 barriers by over 0.03 eV, and 2 more had a value in only one of the searches. Rearranged structures are only met by chance, and it met one over 0.1 eV below the usual search's lowest in 1 of those cases. In one its lowest site was 1.6 eV (20%) higher.", "In 15 random cases on flat metals, two more layers with a finer k-mesh and more vacuum changed barriers by a mean of 0.01 eV (2% of their mean size) and at most 0.03 eV, and adsorption energies by a mean of 0.04 eV (1% or less of their mean size) and at most 0.14 eV. In 1 case the larger cell gave no barrier. In one more the two cells' lowest sites were unlike structures, 2.8 eV apart.", "In 11 random cases on flat metals, a wider cell changed barriers by a mean of 0.01 eV (3% of their mean size) and at most 0.07 eV, and adsorption energies by a mean of 0.04 eV (1% of their mean size) and at most 0.11 eV. In one more the two cells' lowest sites were unlike structures, 1.1 eV apart."], "meanings": "An adsorption energy is from the clean slab and the free atom, and is negative where the atom binds. A barrier for hopping is the highest saddle on the lowest route that was found from the adatom's lowest site to a copy of it, less that site's energy. A structure counts as rearranged, and not as a site, if an atom of the slab has left its place, or if the adatom lies over 2 Å below where it would touch the slab from above (by covalent radii).", "energies_eV": {"barrier for hopping, in the easiest direction": {"PBEsol": 0.423, "r²SCAN+rVV10": 0.259, "RPBE": 0.363}, "adsorption energy": {"PBEsol": -5.034, "r²SCAN+rVV10": -3.348, "RPBE": -3.522}}, "agreement_between_methods": ["The barrier for hopping spans 0.164 eV among these 3 methods, or 47% of their mean size.", "The adsorption energy spans 1.686 eV among these 3 methods, or 42% of their mean size.", "They agree on the sign of each energy that more than one of them gives."], "rates_per_second": {"about": "At 25, 100, 250 and 400 °C, for crossing one copy of that saddle from the site that its barrier counts from, by transition-state theory with no tunnelling or recrossing. Every method takes PBEsol's prefactors, which treat the adatom alone, on a held slab, as a quantum harmonic oscillator. The prefactors haven't been checked against measurements, and an error of 0.1 eV in a barrier changes a rate 49-fold at 25 °C and 5.6-fold at 400 °C.", "hopping, in the easiest direction": {"prefactor": "3.7e12, 3.7e12, 3.7e12, 3.7e12 (from vibrations of 3.7, 3.7 and 6.8 THz at the site, and 3.9 and 6.4 THz across the saddle)", "PBEsol": "2.6e5, 7.2e6, 3.1e8, 2.5e9", "r²SCAN+rVV10": "1.6e8, 1.2e9, 1.2e10, 4.2e10", "RPBE": "2.7e6, 4.6e7, 1.2e9, 7.0e9", "fastest_over_slowest": "5.9e2, 1.6e2, 38, 17"}}, "routes_in_PBEsol": {"barrier for hopping, in the easiest direction": "Routes of this height span the whole plane. On the corrected potential one of them has 2 moves, of 1.5 and 1.4 Å, and advances by (-2.5, 0.0) Å."}, "sites_and_saddles_in_PBEsol": {"lowest site": {"place": "an hcp hollow (above an atom of the second layer)", "nearest_neighbours_A": "3 Co at 2.18", "height_over_the_clean_slab's_outermost_atom_A": 1.51, "most_displaced_atom_of_the_slab": "Co, by 0.14 Å", "adatom's_Bader_charge_e": 0.42, "adatom's_Hirshfeld_moment_muB_along_the_top_layer's": -0.75, "change_in_the_work_function_eV": -0.74, "atoms_around_the_adatom_A": "Mo 0.00 0.00 0.00; Co 1.38 0.79 -1.49; Co 0.00 -1.59 -1.49; Co -1.38 0.79 -1.49; Co 2.50 -1.44 -1.48; Co 0.00 2.89 -1.48; Co -2.50 -1.44 -1.48; Co 0.00 0.00 -3.35; Co 3.79 0.73 -1.51; Co 2.53 2.92 -1.51; Co 1.26 -3.65 -1.51; Co -2.53 2.92 -1.51; Co -1.26 -3.65 -1.51; Co -3.79 0.73 -1.51"}, "saddle of the hop": {"energy_over_the_lowest_site_eV": 0.423, "place": "0.3 Å from an fcc hollow (above no atom of the second layer)", "nearest_neighbours_A": "2 Co at 2.15, 1 Co at 2.29", "height_over_the_clean_slab's_outermost_atom_A": 1.53, "most_displaced_atom_of_the_slab": "Co, by 0.18 Å", "adatom's_Bader_charge_e": 0.41, "adatom's_Hirshfeld_moment_muB_along_the_top_layer's": -0.79, "change_in_the_work_function_eV": -0.73, "adatom's_rough_share_of_the_motion_along_the_path": 0.8, "atoms_around_the_adatom_A": "Mo 0.00 0.00 0.00; Co 1.43 -0.47 -1.53; Co -1.44 -0.47 -1.53; Co -0.01 1.76 -1.47; Co 0.00 -2.57 -1.48; Co 2.52 1.74 -1.51; Co -2.53 1.74 -1.51; Co 0.00 -1.17 -3.38; Co 1.27 1.02 -3.41; Co -1.28 1.02 -3.41; Co 2.53 -2.63 -1.53; Co -2.54 -2.63 -1.53; Co 3.80 -0.46 -1.54; Co -3.81 -0.45 -1.54"}, "other site 1": {"energy_over_the_lowest_site_eV": 0.413, "place": "an fcc hollow (above no atom of the second layer)", "nearest_neighbours_A": "1 Co at 2.18, 2 Co at 2.19", "height_over_the_clean_slab's_outermost_atom_A": 1.52, "most_displaced_atom_of_the_slab": "Co, by 0.14 Å", "adatom's_Bader_charge_e": 0.43, "adatom's_Hirshfeld_moment_muB_along_the_top_layer's": -0.82, "change_in_the_work_function_eV": -0.71, "atoms_around_the_adatom_A": "Mo 0.00 0.00 0.00; Co 1.37 -0.80 -1.50; Co -0.01 1.59 -1.50; Co -1.38 -0.80 -1.50; Co 2.50 1.44 -1.49; Co 0.00 -2.89 -1.49; Co -2.51 1.44 -1.49; Co 1.26 0.73 -3.39; Co -0.01 -1.46 -3.39; Co -1.27 0.73 -3.39; Co 3.78 -0.74 -1.53; Co 1.25 3.64 -1.53; Co 2.52 -2.91 -1.53; Co -1.26 3.64 -1.53; Co -2.53 -2.91 -1.53; Co -3.79 -0.74 -1.53"}}, "clean_surface": {"work_function_eV": {"PBEsol": 5.04, "r²SCAN+rVV10": 5.07, "RPBE": 4.66}, "top_layer's_d_band_centre_from_the_Fermi_level_eV": {"PBEsol": {"Co": -1.36}}, "largest_Hirshfeld_moment_of_an_atom_muB": {"PBEsol": 1.71, "r²SCAN+rVV10": 1.85, "RPBE": 1.79}}, "free_atom": {"moment_muB": {"PBEsol": 6.0, "r²SCAN+rVV10": 6.0, "RPBE": 6.0}}, "run_times": ["r²SCAN+rVV10 relaxation of a bulk metal in the DFT code (1 atoms): 8 s on 8 vCPUs (AMD EPYC).", "r²SCAN+rVV10 relaxation of a clean slab (80 atoms): 449 s on 16 vCPUs (AMD EPYC).", "PBEsol relaxation of a bulk metal in the DFT code (1 atoms): 7 s on 8 vCPUs (AMD EPYC).", "PBEsol relaxation of a clean slab, 2 runs (80 atoms): 40 to 259 s each on 16 vCPUs (AMD EPYC).", "search for sites and paths on the learned potential PET-OMat-S v1.0.0 (81 atoms): 247 s on 8 vCPUs (AMD EPYC).", "PBEsol single points that steer the search in the DFT code, 2 runs (81 atoms): 264 to 385 s each on 16 vCPUs (AMD EPYC).", "search for sites and paths on the learned potential PET-OMat-S v1.0.0, corrected to the DFT points so far, 3 runs (81 atoms): 86 to 181 s each on 8 vCPUs (AMD EPYC, Intel Xeon).", "PBEsol points that settle a minimum, and its search for lower states, in the DFT code, 2 runs (81 atoms): 580 to 782 s each on 16 vCPUs (Intel Xeon, Intel Xeon 6975P-C).", "PBEsol points that settle a saddle, and its search for lower states, in the DFT code (81 atoms): 1,012 s on 16 vCPUs (AMD EPYC 9755).", "PBEsol single point of a clean slab, with the search for lower states, in the DFT code (80 atoms): 364 s on 16 vCPUs (AMD EPYC).", "PBEsol states of a free atom in the DFT code (1 atoms): 10 s on 8 vCPUs (AMD EPYC).", "PBEsol single points for the adatom's vibrations in the DFT code, 2 runs (81 atoms): 428 to 508 s each on 16 vCPUs (AMD EPYC, Intel Xeon).", "r²SCAN+rVV10 single point of a clean slab, with the search for lower states, in the DFT code (80 atoms): 659 s on 16 vCPUs (AMD EPYC).", "r²SCAN+rVV10 states of a free atom in the DFT code (1 atoms): 32 s on 8 vCPUs (AMD EPYC).", "r²SCAN+rVV10 points that settle a minimum, and its search for lower states, in the DFT code (81 atoms): 2,426 s on 16 vCPUs (Intel Xeon).", "r²SCAN+rVV10 points that settle a saddle, and its search for lower states, in the DFT code (81 atoms): 1,798 s on 16 vCPUs (AMD EPYC).", "RPBE relaxation of a bulk metal in the DFT code (1 atoms): 6 s on 8 vCPUs (AMD EPYC).", "RPBE relaxation of a clean slab, 2 runs (80 atoms): 53 to 220 s each on 16 vCPUs (AMD EPYC).", "RPBE single point of a clean slab, with the search for lower states, in the DFT code (80 atoms): 575 s on 16 vCPUs (Intel Xeon).", "RPBE states of a free atom in the DFT code (1 atoms): 9 s on 8 vCPUs (AMD EPYC).", "RPBE points that settle a minimum, and its search for lower states, in the DFT code (81 atoms): 532 s on 16 vCPUs (AMD EPYC).", "RPBE points that settle a saddle, and its search for lower states, in the DFT code (81 atoms): 1,476 s on 16 vCPUs (Intel Xeon 6975P-C)."]}